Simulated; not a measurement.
{"formula": "YbNi2As2", "space_group": "I4/mmm", "property": "band gap", "method": {"name": "HSE06, without phonons or spin–orbit coupling", "program": "dft", "known_error": "In our tests HSE06 closed several narrow gaps, of up to 0.3 eV, and an optical one of 0.75 eV. A zero can also be false where the real crystal has a lower symmetry."}, "notes": ["The remaining notes are on the crystal's structure and ground state.", "r²SCAN binds trivalent Yb too weakly, by about 0.6 eV for each Yb atom beyond its usual error, and divalent YbCl₂ by 0.4, in our tests against measurement. It also puts Yb's filled 4f levels too high, which narrows the gap of a compound of divalent Yb or closes it."], "caution": "The crystal's structure or ground state is in some doubt; see the notes after the results.", "values": {"band_gap_eV": 0.0, "band_gap_with_spin_orbit_eV": null}, "structure": {"cell": {"a": 4.005, "c": 9.906}, "sites": [["Yb", "2a", 0, 0, 0], ["Ni", "4d", 0, 0.5, 0.25], ["As", "4e", 0, 0, 0.3708]], "relaxed_in": "r²SCAN", "starting_structure": "a calculated one from the Open Quantum Materials Database"}, "ground_state": {"method": "r²SCAN", "program": "dft", "energy_above_hull_meV_per_atom": 0, "band_gap_eV": 0.0, "band_gap_with_spin_orbit_eV": 0.0, "magnetic_order": "none"}, "notes_on_the_results": {"notes": ["HSE06 with spin–orbit coupling wasn't run, since so plain a metal would have no gap with it either.", "The remaining notes are on the crystal's structure and ground state.", "Spin–orbit coupling takes the ground state's density of states at the Fermi level from 0.56 to 0.81 per eV per atom. So large a change may come from a sharp peak, and is then unreliable."]}, "run_times": {"this_property": ["HSE06 single point with band energies (5 atoms, 243 k-points, bands at 7 k-points): 1.7 min on 16 vCPUs (Intel Xeon)."]}}